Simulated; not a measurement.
{"formula": "Cr2RhTe4", "space_group": "Fdd2", "property": "electric field gradients and quadrupole couplings", "method": {"name": "r²SCAN", "program": "dft", "known_error": "In our tests on 74 crystals, none a known magnet or with a U, 83 quadrupole couplings lay typically 10% from the measured ones, but small ones can be far off, and in four salts with nearly degenerate d orbitals Fe's Mössbauer splittings were mostly 1.6 to 3 times too large."}, "notes": ["The gradients are for atoms at rest. Vzz is the tensor's principal value of largest size. A coupling is the size of eQVzz/h, for the isotope's tabulated quadrupole moment Q (Stone, IAEA, INDC(NDS)-0833, 2021). A site's number counts its element's sites in the structure's order.", "Spin–orbit coupling is left out, which can move the gradients at and beside Te. In our tests it moved some heavy elements' by next to nothing, and Bi's in Bi₂Se₃ by over half.", "The gradients are those of the magnetic state, whose order, uneven filling of the orbitals or slight distortion can give a site a gradient or an asymmetry that the structure's symmetry forbids. Where it makes a site's atoms differ, the largest is given. An NQR line leaves out the hyperfine field of that order, which would split it.", "The remaining notes are on the crystal's structure and ground state.", "r²SCAN can give a metal moments that are too large, or that the real one lacks, and can choose the wrong order."], "caution": "Some of these results are doubtful; see the notes after them.", "structure": {"cell": {"a": 11.908, "b": 13.962, "c": 8.101}, "sites": [["Cr", "16b", 0.011, 0.243, 0], ["Rh", "8a", 0, 0, 0.2318], ["Te", "16b", 0.1198, 0.0869, 0.4951], ["Te", "16b", 0.1206, 0.3294, 0.2566]], "relaxed_in": "r²SCAN", "starting_structure": "a calculated one from the Alexandria database"}, "values": {"sites": {"Cr": {"Vzz_1e21_V_per_m2": -1.15, "asymmetry": 0.87, "Vzz_axis": "towards a neighbouring Te", "isotope": "53Cr", "quadrupole_coupling_size_MHz": 4.18, "highest_NQR_line_MHz": 2.34}, "Rh": {"Vzz_1e21_V_per_m2": 1.31, "asymmetry": 0.21}, "Te1": {"Vzz_1e21_V_per_m2": 17.5, "asymmetry": 0.26}, "Te2": {"Vzz_1e21_V_per_m2": 23.8, "asymmetry": 0.46}}}, "ground_state": {"method": "r²SCAN", "program": "dft", "energy_above_hull_meV_per_atom": 57, "magnetic_order": "ferromagnetic"}, "notes_on_the_results": {"notes": ["By Löwdin's projections, Cr's d orbitals hold 4.90 electrons, and dxy + dx²−y² − (dxz + dyz)/2 − dz² is −0.02, with z along the axis of Vzz. These counts move charge from anions to cations, so they compare only between sites with like neighbours, and to about 0.03 electron. A positive imbalance makes Vzz more positive, but uneven p orbitals, which aren't counted, often outweigh it.", "At Rh, Te1 and Te2, a coarser mesh of k-points may change the gradient by up to a quarter, or by 0.04 × 10²¹ V/m² where it is small.", "Where the asymmetry is near 1, Vzz's sign and axis say little."]}, "run_times": {"this_property": ["r²SCAN single point with electric field gradients, 2 runs (14 atoms, spin-polarised): 2.0 min (288 k-points) and 3.1 min (576 k-points) on 16 vCPUs (Intel Xeon).", "r²SCAN single point (14 atoms, 288 k-points, spin-polarised): 78 s on 16 vCPUs (AMD EPYC).", "Together these used 1.7 vCPU-hours."]}}